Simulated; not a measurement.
{"formula": "La2RhIr3P4", "space_group": "P-4m2", "property": "orbital make-up of the electronic states", "method": {"name": "r²SCAN, with Löwdin's projections of the states", "program": "our DFT code", "known_error": "In our tests on 61 crystals, our DFT code and VASP agreed within 0.05 eV on a centre and 1 point on a share nine times in ten, but another choice of orbitals often changes a share by 10 to 60% of itself, and typically moves a centre by 0.1 eV, or by 0.3 for an early metal's d and 0.7 for a metal's p."}, "notes": ["Our DFT code projects the states on free atoms' orbitals, made orthogonal by Löwdin's method, and our own script averages over energy, so counts and shares are approximate.", "A shell's centre is the mean energy of the middle 80% of its filled states, over all its element's atoms, and its marks are the means around their 10% and 90% points. Its count includes its share of the bonds, so a formally empty shell has one too.", "Energies are from the Fermi level, and states are counted down to −12 eV, or −17 for La 5d and P 3p. A shell may have gaps between its marks, so its centre is a mean and needn't be a level. Weight in a distant band can pull a mark far out, and the centre too.", "Densities of states are of both spins, and are converged to about 5%, except beside narrow peaks and in dips. Those at the Fermi level are averaged over about 0.1 eV, so beside a steep edge they take in its tail.", "The rest of the states lies in shells that aren't named, such as most elements' outer s, or in no orbital, as between the atoms. Most metals' empty p shells aren't projected on, so their neighbours' counts and shares take in part of that weight.", "The d shell of La is wide enough to take in part of the neighbours' states, so its weight in the filled states and at the Fermi level can be too high.", "The f shell of La is empty in the free atom, so its count is mixed in from other states, and its weight in the filled states and at the Fermi level depends much on the projection.", "These states are calculated without spin–orbit coupling, which would split Ir 5d."], "caution": "The crystal's structure or ground state is in some doubt; see the notes after the results.", "values": {"filled_shells": {"La 5d": {"electrons_per_atom": 2.3, "centre_eV": -3.26, "lower_mark_eV": null, "upper_mark_eV": -0.5}, "La 4f": {"electrons_per_atom": 0.2, "centre_eV": -2.23, "lower_mark_eV": -6.0, "upper_mark_eV": -0.3}, "Rh 4d": {"electrons_per_atom": 8.3, "centre_eV": -3.14, "lower_mark_eV": -5.6, "upper_mark_eV": -1.3}, "Ir 5d": {"electrons_per_atom": 7.9, "centre_eV": -3.6, "lower_mark_eV": -6.3, "upper_mark_eV": -1.4}, "P 3p": {"electrons_per_atom": 3.5, "centre_eV": -4.9, "lower_mark_eV": -7.4, "upper_mark_eV": -1.2}}, "states_at_the_fermi_level_per_eV_per_atom": 0.5, "mean_states_per_eV_per_atom_in_ranges_from_the_fermi_level": {"−1.5 to 0 eV": 0.51, "−0.3 to 0 eV": 0.48, "0 to 0.3 eV": 0.45, "0 to 1.5 eV": 0.36}, "shares_at_the_fermi_level_percent": {"Ir 5d": 27, "P 3p": 22, "La 5d": 20, "Rh 4d": 17, "La 4f": 4, "the rest": 10}, "states_at_the_fermi_level_per_eV_per_atom_of_its_element": {"La 5d": 0.51, "La 4f": 0.098, "Rh 4d": 0.87, "Ir 5d": 0.44, "P 3p": 0.27}}, "structure": {"cell": {"a": 4.219, "c": 9.583}, "sites": [["La", "2g", 0, 0.5, 0.2577], ["Rh", "1a", 0, 0, 0], ["Ir", "1b", 0.5, 0.5, 0], ["Ir", "2g", 0, 0.5, 0.6103], ["P", "1c", 0.5, 0.5, 0.5], ["P", "1d", 0, 0, 0.5], ["P", "2g", 0, 0.5, 0.8633]], "relaxed_in": "r²SCAN", "starting_structure": "a calculated one from the Alexandria database"}, "ground_state": {"method": "r²SCAN", "program": "our DFT code", "energy_above_hull_meV_per_atom": 8, "magnetic_order": "ferromagnetic", "kind_of_order_is_decided_in_this_method": false}, "notes_on_the_results": {"notes": ["Part of La 5d lies far down, among the s bands, which pull its lower mark down to −9.8 eV, so that isn't given as a value.", "Within 1.5 eV of the Fermi level the density of states, per eV and atom and averaged over about 0.1 eV, is highest (0.72) at the lower end of that range. Within 1.5 eV of the Fermi level it is lowest (0.21) at +1.25 eV.", "The remaining notes are on the crystal's structure and ground state.", "The magnetic order is undecided, since the lowest states are too close to rank with confidence. DFT often gives a metal weak moments that the real one lacks, so this one's may not be real.", "Spin–orbit coupling takes the ground state's largest spin moment from 0.16 to 0.11 μB."]}, "run_times": {"this_property": ["Our DFT code, r²SCAN single point with density of states (10 atoms, 324 k-points, 1,792-point k-mesh for the density of states, spin-polarised): 62 s on 16 vCPUs (AMD EPYC)."]}}